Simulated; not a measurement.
{"formula": "InSn3Se6", "space_group": "P2_1/m", "property": "Bader charges", "method": {"name": "r²SCAN+rVV10, with Bader's analysis of the density", "program": "our DFT code", "known_error": "In our tests on over 100 crystals, our DFT code's and VASP's mean charges of an element differed by 0.01 e in the median, and by about 0.3 e at most, in perchlorates, where our DFT code's match a calculation with all the electrons."}, "notes": ["Sites are numbered by element in the order of the structure's list, and are given only where an element's atoms differ by 0.05 e or more.", "A Bader charge is not an oxidation state: in a salt it's usually smaller, and in an alloy it also counts how the atoms share the space.", "Our own script averages the atoms' charges, and gives any maximum of the density on a bond between two like atoms of a non-metal or metalloid to those atoms.", "Electrons between the atoms, as in an electride, count as an atom's unless the density has a maximum there.", "The values leave out spin–orbit coupling."], "values": {"mean_charges_e": {"In": 1.11, "Sn": 1.09, "Se": -0.73}, "charges_of_unlike_sites_e": {"Sn1": 1.18, "Sn2": 1.24, "Sn3": 0.86, "Se1": -0.73, "Se2": -0.66, "Se3": -0.68, "Se4": -0.73, "Se5": -0.78, "Se6": -0.81}, "mean_basin_volumes_Å3": {"In": 18.8, "Sn": 22.0, "Se": 30.8}}, "structure": {"cell": {"a": 12.553, "b": 3.832, "c": 12.713, "beta": 118.26}, "sites": [["In", "2e", 0.1877, 0.25, 0.2424], ["Sn", "2e", 0.1512, 0.25, 0.9086], ["Sn", "2e", 0.5063, 0.25, 0.7262], ["Sn", "2e", 0.8622, 0.25, 0.3895], ["Se", "2e", 0.2758, 0.25, 0.574], ["Se", "2e", 0.4415, 0.25, 0.1259], ["Se", "2e", 0.6321, 0.25, 0.6186], ["Se", "2e", 0.7318, 0.25, 0.1504], ["Se", "2e", 0.8605, 0.25, 0.9424], ["Se", "2e", 0.9456, 0.25, 0.7049]], "relaxed_in": "r²SCAN+rVV10", "starting_structure": "a calculated one from the Alexandria database"}, "ground_state": {"method": "r²SCAN+rVV10", "program": "our DFT code", "energy_above_hull_meV_per_atom": 99, "magnetic_order": "none"}, "run_times": {"this_property": ["Our DFT code, r²SCAN+rVV10 single point with Bader charges (20 atoms, 176 k-points): 39 s on 16 vCPUs (AMD EPYC)."]}}